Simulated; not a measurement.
{"subject": "Diffusion of W along the Σ11 (113)[1-10] symmetric tilt boundary of Cu (fcc)", "series": ["Solutes and the host's own atoms diffusing along the Σ11 (113)[1-10] symmetric tilt boundary of Cu (fcc), in which the moving element changes", "Diffusion of W along grain boundaries of Cu (fcc), in which the boundary changes", "Diffusion of W along the Σ11 (113)[1-10] symmetric tilt boundary of metals, in which the host changes"], "method": "Plane-wave PAW r²SCAN, at a cutoff of 450 eV, with no spin–orbit coupling, zero-point energy, tunnelling or entropy. The periodic cell has 176 sites and one defect, 9.8 Å from its images. Its size is fixed, as are the atoms at its second boundary, 12.0 Å away. The perfect crystal's cell has 108 sites, and meshes that are about as dense. A learned potential proposed the defect's forms and the hops between them, some of several atoms at once, within about 4.5 Å of the boundary. An optimiser of ours then relaxed on r²SCAN's forces the forms that might be lowest, and the forms and saddles of the lowest routes, aiming at 0.03 eV/Å, on 4 k-points and with a Gaussian smearing of 0.25 eV. It passed by those of the host's hops that the potential, corrected by the case's DFT results, put about 0.3 eV or more under their route's top. Hops in which atoms pass from site to site in a ring round the cell were left out. Each relaxed hop was traced from end to end, in steps that move no atom by more than about 1 Å, so a short one may have no points but its ends and its top. No frequencies were calculated. Each energy is a single point on 30 k-points, with a search for lower electronic states, extrapolated from a smearing of 0.15 eV. There the program solves a few k-points and interpolates to the rest, and the search's trials take a coarser mesh. The other methods are such single points on r²SCAN's deciding structures, on 30 k-points, scaled to their own volume of Cu: PBEsol (360 eV, lengths × 0.9964) and RPBE (360 eV, lengths × 1.0269). Lengths, charges and moments are r²SCAN's. A route is a chain of hops that carries W on without end, at least partly along the named direction, and its migration barrier is its highest point over that defect's lowest form. A guest and its vacancy or extra atom travel together, within about half the cell's width, so routes on which they part are left out. Each activation energy counts from the lowest state in its own cell, so where the boundary binds the mover it can have a higher one than the crystal and still carry more. An activation energy adds the cost of forming that defect from the lowest state of W in the same cell, with the host's atoms taken from or given to the perfect crystal.", "known_errors": "In random cases without a gap, a second search, twice as hard and on another potential, changed the easiest direction's value by 0.03 eV on average (2% of the mean value), and by over 0.1 eV in 4 of 32, and the other direction's by 0.02 eV on average (1% of the mean value), and by over 0.1 eV in 3 of 32. In tests, mostly of metals' grain boundaries, a new search in a cell of about twice the area changed the easiest direction's value by 0.15 eV on average (8% of the mean value), and by over 0.1 eV in 7 of 12, and the other direction's by 0.13 eV on average (6% of the mean value), and by over 0.1 eV in 3 of 11. One ordered boundary or interface at 0 K isn't a real one, which is more disordered and has many routes.", "lab_check": "This sort missed its lab check, of activation energies in metals. Differences between guests in one metal were off by 0.41 eV, or 148% of their measured size. Differences between metals' self-diffusion were off by 0.50 eV, or 54% of their measured size. Most guests' measurements are of the triple product, which includes segregation, and were compared with the route's top over the guest in the perfect crystal. The median of three of our higher-energy boundaries stood for a polycrystal. Each was taken in its easiest direction, though a real polycrystal needs the harder ones too.", "clean_boundary": {"method": "r²SCAN", "crystal": "fcc", "sigma": 11, "disorientation_deg": 50.48, "energy_J_m2": 0.348, "excess_volume_A": 0.14, "work_of_separation_J_m2": 3.36, "roomiest_hole_radius_A": 1.92, "roomiest_hole_radius_in_the_bulk_A": 1.79, "repeat_in_coincidence_cells": 1, "found_by": "A search of 2,376 trials on interatomic potentials, ranked by the learned PET-MAD, varied the grains' slide, the boundary's number of atoms and its repeat, at the crystal's composition. r²SCAN relaxed the lowest candidates, and this is the lowest of those that ended soundly, or the simplest that ties with it."}, "in_the_perfect_crystal": [{"defect": "W on a site", "searched": {"PET-MAD": {"starts": 5, "forms": 1}, "r²SCAN": {"forms": 1}}, "forms": [{"form": "A", "W": {"neighbours_A": {"Cu": [2.57, 2.57, 2.57, 2.57, 2.57, 2.57, 2.57, 2.57, 2.57, 2.57, 2.57, 2.57]}, "next_atom_beyond_those_A": 3.58, "Voronoi_volume_A3": 12.0, "from_the_nearest_Cu_site_A": 0.0, "Bader_charge_e": 0.57, "moment_muB": 0.0}, "over_the_lowest_form_eV": {"r²SCAN": 0.0}}], "lowest_form_over_the_lowest_state_of_W_here_eV": {"r²SCAN": 0.0, "PBEsol": 0.0, "RPBE": 0.0}}, {"defect": "W in place of Cu, with one Cu vacancy", "searched": {"PET-MAD": {"starts": 20, "forms": 5, "paths": 8}, "r²SCAN": {"forms": 5, "paths": 1}}, "forms": [{"form": "A", "W": {"neighbours_A": {"Cu": [2.56, 2.56, 2.57, 2.57, 2.57, 2.57, 2.57, 2.57, 2.57, 2.57, 2.58, 2.58]}, "next_atom_beyond_those_A": 3.56, "Voronoi_volume_A3": 12.0, "from_the_nearest_Cu_site_A": 0.02, "Bader_charge_e": 0.58, "moment_muB": 0.0}, "emptiest_Cu_site_before_it_was_emptied": {"neighbours_A": {"Cu": [2.53, 2.53, 2.53, 2.53, 2.53, 2.53, 2.53, 2.53, 2.53, 2.53, 2.53, 2.53]}, "next_atom_beyond_those_A": 3.58, "Voronoi_volume_A3": 11.4}, "nearest_atom_to_that_site_now_A": 2.47, "W_to_that_A": 4.36, "over_the_lowest_form_eV": {"r²SCAN": 0.0}}, {"form": "B", "W": {"neighbours_A": {"Cu": [2.56, 2.56, 2.56, 2.56, 2.56, 2.56, 2.56, 2.57, 2.57, 2.57, 2.57, 2.57]}, "next_atom_beyond_those_A": 3.57, "Voronoi_volume_A3": 11.9, "from_the_nearest_Cu_site_A": 0.0, "Bader_charge_e": 0.56, "moment_muB": 0.0}, "emptiest_Cu_site_before_it_was_emptied": {"neighbours_A": {"Cu": [2.53, 2.53, 2.53, 2.53, 2.53, 2.53, 2.53, 2.53, 2.53, 2.53, 2.53, 2.53]}, "next_atom_beyond_those_A": 3.58, "Voronoi_volume_A3": 11.4}, "nearest_atom_to_that_site_now_A": 2.49, "W_to_that_A": 3.57, "over_the_lowest_form_eV": {"r²SCAN": 0.04}}, {"form": "C", "W": {"neighbours_A": {"Cu": [2.56, 2.56, 2.56, 2.56, 2.57, 2.57, 2.57, 2.57, 2.57, 2.57, 2.58, 2.6]}, "next_atom_beyond_those_A": 3.57, "Voronoi_volume_A3": 12.0, "from_the_nearest_Cu_site_A": 0.02, "Bader_charge_e": 0.58, "moment_muB": 0.0}, "emptiest_Cu_site_before_it_was_emptied": {"neighbours_A": {"Cu": [2.53, 2.53, 2.53, 2.53, 2.53, 2.53, 2.53, 2.53, 2.53, 2.53, 2.53, 2.53]}, "next_atom_beyond_those_A": 3.58, "Voronoi_volume_A3": 11.4}, "nearest_atom_to_that_site_now_A": 2.44, "W_to_that_A": 5.04, "over_the_lowest_form_eV": {"r²SCAN": 0.07}}, {"form": "D", "W": {"neighbours_A": {"Cu": [2.53, 2.53, 2.53, 2.53, 2.56, 2.56, 2.6, 2.6, 2.6, 2.6, 2.61]}, "next_atom_beyond_those_A": 3.46, "Voronoi_volume_A3": 13.0, "from_the_nearest_Cu_site_A": 0.1, "Bader_charge_e": 0.59, "moment_muB": 0.0}, "emptiest_Cu_site_before_it_was_emptied": {"neighbours_A": {"Cu": [2.53, 2.53, 2.53, 2.53, 2.53, 2.53, 2.53, 2.53, 2.53, 2.53, 2.53, 2.53]}, "next_atom_beyond_those_A": 3.58, "Voronoi_volume_A3": 11.4}, "nearest_atom_to_that_site_now_A": 2.43, "W_to_that_A": 2.43, "over_the_lowest_form_eV": {"r²SCAN": 0.11}}], "lowest_form_over_the_lowest_state_of_W_here_eV": {"r²SCAN": 1.12, "PBEsol": 1.21, "RPBE": 0.97}, "main_hops": [{"hop": 1, "between_forms": ["D", "D"], "atoms_that_move_A": [["W", 2.33]], "W_at_the_top": {"neighbours_A": {"Cu": [2.42, 2.43, 2.43, 2.43, 2.72, 2.72, 2.73, 2.73]}, "next_atom_beyond_those_A": 3.27, "Voronoi_volume_A3": 14.8, "Bader_charge_e": 0.61, "moment_muB": 0.36}, "top_over_its_two_ends_eV": {"r²SCAN": [1.05, 1.05]}, "top_over_the_lowest_form_eV": {"r²SCAN": 1.15}}], "lowest_route_in_any_direction": {"hops_in_a_repeat": 5, "repeat_A": 2.53, "highest_hop": 1, "migration_barrier_eV": {"r²SCAN": 1.15, "PBEsol": 1.14, "RPBE": 1.14}}}, {"defect": "W as an interstitial, or on a site beside an interstitial Cu atom", "not_calculated": "The learned potential put this defect's forms, and any routes that it found, over 1 eV above another's."}], "at_the_boundary": [{"defect": "W on a site", "searched": {"PET-MAD": {"starts": 21, "forms": 5}, "r²SCAN": {"forms": 3}}, "forms": [{"form": "A", "W": {"height_A": 0.0, "neighbours_A": {"Cu": [2.56, 2.57, 2.57, 2.57, 2.59, 2.6, 2.6, 2.6, 2.65, 2.65, 2.66, 2.66]}, "next_atom_beyond_those_A": 3.55, "Voronoi_volume_A3": 12.7, "from_the_nearest_Cu_site_A": 0.07, "Bader_charge_e": 0.59, "moment_muB": 0.0}, "over_the_lowest_form_eV": {"r²SCAN": 0.0}}, {"form": "B", "W": {"height_A": 2.19, "neighbours_A": {"Cu": [2.54, 2.56, 2.56, 2.56, 2.56, 2.58, 2.58, 2.59, 2.59, 2.59, 2.59, 2.59]}, "next_atom_beyond_those_A": 3.53, "Voronoi_volume_A3": 12.1, "from_the_nearest_Cu_site_A": 0.02, "Bader_charge_e": 0.57, "moment_muB": 0.0}, "over_the_lowest_form_eV": {"r²SCAN": 0.05}}, {"form": "C", "W": {"height_A": 4.36, "neighbours_A": {"Cu": [2.55, 2.56, 2.56, 2.56, 2.57, 2.57, 2.58, 2.58, 2.58, 2.58, 2.58, 2.58]}, "next_atom_beyond_those_A": 3.53, "Voronoi_volume_A3": 12.0, "from_the_nearest_Cu_site_A": 0.02, "Bader_charge_e": 0.58, "moment_muB": 0.0}, "over_the_lowest_form_eV": {"r²SCAN": 0.08}}], "lowest_form_over_the_lowest_state_of_W_here_eV": {"r²SCAN": 0.0, "PBEsol": 0.0, "RPBE": 0.0}}, {"defect": "W in place of Cu, with one Cu vacancy", "searched": {"PET-MAD": {"starts": 142, "forms": 115, "paths": 155}, "r²SCAN": {"forms": 14, "paths": 8, "further_tops_looked_at": 4}}, "forms": [{"form": "A", "W": {"height_A": 0.01, "neighbours_A": {"Cu": [2.56, 2.57, 2.58, 2.58, 2.58, 2.59, 2.6, 2.6, 2.64, 2.65, 2.65, 2.66]}, "next_atom_beyond_those_A": 3.54, "Voronoi_volume_A3": 12.7, "from_the_nearest_Cu_site_A": 0.07, "Bader_charge_e": 0.6, "moment_muB": 0.0}, "emptiest_Cu_site_before_it_was_emptied": {"height_A": 1.19, "neighbours_A": {"Cu": [2.39, 2.49, 2.51, 2.51, 2.51, 2.51, 2.53, 2.53, 2.57, 2.59, 2.59]}, "next_atom_beyond_those_A": 3.48, "Voronoi_volume_A3": 11.8}, "nearest_atom_to_that_site_now_A": 2.23, "W_to_that_A": 4.4, "over_the_lowest_form_eV": {"r²SCAN": 0.0}}, {"form": "B", "W": {"height_A": 0.0, "neighbours_A": {"Cu": [2.56, 2.57, 2.57, 2.57, 2.58, 2.58, 2.59, 2.6, 2.65, 2.65, 2.66, 2.66]}, "next_atom_beyond_those_A": 3.46, "Voronoi_volume_A3": 12.6, "from_the_nearest_Cu_site_A": 0.08, "Bader_charge_e": 0.58, "moment_muB": 0.0}, "emptiest_Cu_site_before_it_was_emptied": {"height_A": 1.19, "neighbours_A": {"Cu": [2.39, 2.49, 2.51, 2.51, 2.51, 2.51, 2.53, 2.53, 2.57, 2.59, 2.59]}, "next_atom_beyond_those_A": 3.48, "Voronoi_volume_A3": 11.8}, "nearest_atom_to_that_site_now_A": 2.17, "W_to_that_A": 3.54, "over_the_lowest_form_eV": {"r²SCAN": 0.03}}, {"form": "C", "W": {"height_A": 0.81, "neighbours_A": {"Cu": [2.51, 2.57, 2.57, 2.6, 2.6, 2.63, 2.63, 2.66, 2.75, 2.76]}, "next_atom_beyond_those_A": 3.1, "Voronoi_volume_A3": 14.6, "from_the_nearest_Cu_site_A": 0.38, "Bader_charge_e": 0.61, "moment_muB": 0.0}, "emptiest_Cu_site_before_it_was_emptied": {"height_A": 1.19, "neighbours_A": {"Cu": [2.39, 2.49, 2.51, 2.51, 2.51, 2.51, 2.53, 2.53, 2.57, 2.59, 2.59]}, "next_atom_beyond_those_A": 3.48, "Voronoi_volume_A3": 11.8}, "nearest_atom_to_that_site_now_A": 2.01, "W_to_that_A": 2.01, "over_the_lowest_form_eV": {"r²SCAN": 0.08}}, {"form": "D", "W": {"height_A": 2.15, "neighbours_A": {"Cu": [2.52, 2.53, 2.55, 2.55, 2.56, 2.58, 2.58, 2.58, 2.61, 2.61, 2.61]}, "next_atom_beyond_those_A": 3.49, "Voronoi_volume_A3": 13.0, "from_the_nearest_Cu_site_A": 0.08, "Bader_charge_e": 0.58, "moment_muB": 0.0}, "emptiest_Cu_site_before_it_was_emptied": {"height_A": 1.19, "neighbours_A": {"Cu": [2.39, 2.49, 2.51, 2.51, 2.51, 2.51, 2.53, 2.53, 2.57, 2.59, 2.59]}, "next_atom_beyond_those_A": 3.48, "Voronoi_volume_A3": 11.8}, "nearest_atom_to_that_site_now_A": 2.19, "W_to_that_A": 2.43, "over_the_lowest_form_eV": {"r²SCAN": 0.22}}, {"form": "E", "W": {"height_A": 1.14, "neighbours_A": {"Cu": [2.44, 2.52, 2.52, 2.54, 2.58, 2.58, 2.61, 2.62, 2.64, 2.65]}, "next_atom_beyond_those_A": 3.15, "Voronoi_volume_A3": 13.5, "from_the_nearest_Cu_site_A": 0.16, "Bader_charge_e": 0.59, "moment_muB": 0.0}, "emptiest_Cu_site_before_it_was_emptied": {"height_A": 1.19, "neighbours_A": {"Cu": [2.39, 2.49, 2.51, 2.51, 2.51, 2.51, 2.53, 2.53, 2.57, 2.59, 2.59]}, "next_atom_beyond_those_A": 3.48, "Voronoi_volume_A3": 11.8}, "nearest_atom_to_that_site_now_A": 2.15, "W_to_that_A": 2.38, "over_the_lowest_form_eV": {"r²SCAN": 0.3}}, {"form": "F", "W": {"height_A": 1.17, "neighbours_A": {"Cu": [2.47, 2.5, 2.52, 2.54, 2.55, 2.61, 2.61, 2.63, 2.65, 2.74]}, "next_atom_beyond_those_A": 3.18, "Voronoi_volume_A3": 13.8, "from_the_nearest_Cu_site_A": 0.25, "Bader_charge_e": 0.61, "moment_muB": 0.0}, "emptiest_Cu_site_before_it_was_emptied": {"height_A": 2.2, "neighbours_A": {"Cu": [2.49, 2.51, 2.51, 2.53, 2.53, 2.54, 2.54, 2.54, 2.54, 2.55, 2.57, 2.57]}, "next_atom_beyond_those_A": 3.55, "Voronoi_volume_A3": 11.5}, "nearest_atom_to_that_site_now_A": 2.32, "W_to_that_A": 2.32, "over_the_lowest_form_eV": {"r²SCAN": 0.48}}], "lowest_form_over_the_lowest_state_of_W_here_eV": {"r²SCAN": 0.93, "PBEsol": 1.03, "RPBE": 0.79}, "main_hops": [{"hop": 1, "between_forms": ["E", "E"], "atoms_that_move_A": [["W", 2.22]], "W_at_the_top": {"height_A": 1.03, "neighbours_A": {"Cu": [2.45, 2.46, 2.46, 2.52, 2.53, 2.71, 2.71, 2.73, 2.73]}, "next_atom_beyond_those_A": 3.32, "Voronoi_volume_A3": 14.6, "Bader_charge_e": 0.59, "moment_muB": -0.0}, "top_over_its_two_ends_eV": {"r²SCAN": [0.44, 0.44]}, "top_over_the_lowest_form_eV": {"r²SCAN": 0.75}}, {"hop": 2, "between_forms": ["D", "one that isn't listed"], "atoms_that_move_A": [["Cu", 2.5]], "Cu_at_the_top": {"height_A": 1.53, "neighbours_A": {"Cu": [2.32, 2.35, 2.39, 2.53], "W": [2.44]}, "next_atom_beyond_those_A": 2.8, "Voronoi_volume_A3": 14.7, "Bader_charge_e": -0.03, "moment_muB": 0.0}, "top_over_the_lowest_form_eV": {"r²SCAN": 1.07}}, {"hop": 3, "between_forms": ["one that isn't listed", "one that isn't listed"], "atoms_that_move_A": [["Cu", 2.42]], "Cu_at_the_top": {"height_A": 2.19, "neighbours_A": {"Cu": [2.33, 2.35, 2.36, 2.37, 2.62, 2.74, 2.76], "W": [2.69]}, "next_atom_beyond_those_A": 3.27, "Voronoi_volume_A3": 14.5, "Bader_charge_e": 0.03, "moment_muB": 0.0}, "top_over_the_lowest_form_eV": {"r²SCAN": 1.09}}, {"hop": 4, "between_forms": ["one that isn't listed", "one that isn't listed"], "atoms_that_move_A": [["W", 2.25]], "W_at_the_top": {"height_A": 1.55, "neighbours_A": {"Cu": [2.44, 2.44, 2.46, 2.46, 2.65, 2.65, 2.65, 2.79, 2.8]}, "next_atom_beyond_those_A": 3.13, "Voronoi_volume_A3": 14.5, "Bader_charge_e": 0.59, "moment_muB": 0.17}, "top_over_the_lowest_form_eV": {"r²SCAN": 1.11}}, {"hop": 5, "between_forms": ["F", "D"], "atoms_that_move_A": [["W", 2.24]], "W_at_the_top": {"height_A": 1.67, "neighbours_A": {"Cu": [2.43, 2.45, 2.45, 2.48, 2.63, 2.75, 2.82, 2.87, 3.01]}, "next_atom_beyond_those_A": 3.08, "Voronoi_volume_A3": 14.7, "Bader_charge_e": 0.6, "moment_muB": 0.0}, "top_over_its_two_ends_eV": {"r²SCAN": [0.66, 0.92]}, "top_over_the_lowest_form_eV": {"r²SCAN": 1.14}}], "lowest_route_along_[1-10]": {"hops_in_a_repeat": 5, "repeat_A": {"[1-10]": 2.53, "[33-2]": 0.0}, "highest_hop": 1, "migration_barrier_eV": {"r²SCAN": 0.75, "PBEsol": 0.72, "RPBE": 0.76}}, "lowest_route_along_[33-2]": {"hops_in_a_repeat": 9, "repeat_A": {"[1-10]": 1.27, "[33-2]": 4.19}, "highest_hop": 5, "migration_barrier_eV": {"r²SCAN": 1.14, "PBEsol": 1.11, "RPBE": 1.11}}}, {"defect": "W as an interstitial, or on a site beside an interstitial Cu atom", "not_calculated": "The learned potential put this defect's forms, and any routes that it found, over 1 eV above another's."}], "result": {"in the perfect crystal": {"carried_in_r²SCAN_by": "W in place of Cu, with one Cu vacancy", "activation_energy_eV": {"r²SCAN": 2.27, "PBEsol": 2.36, "RPBE": 2.11}}, "along [1-10]": {"carried_in_r²SCAN_by": "W in place of Cu, with one Cu vacancy", "activation_energy_eV": {"r²SCAN": 1.68, "PBEsol": 1.76, "RPBE": 1.55}}, "along [33-2]": {"carried_in_r²SCAN_by": "W in place of Cu, with one Cu vacancy", "activation_energy_eV": {"r²SCAN": 2.07, "PBEsol": 2.14, "RPBE": 1.91}}, "segregation_energy_eV_negative_if_bound": {"r²SCAN": -0.19, "PBEsol": -0.2, "RPBE": -0.12}, "easiest_top_over_the_lowest_state_in_the_perfect_crystal_eV": {"r²SCAN": 1.49, "PBEsol": 1.55, "RPBE": 1.43}, "easiest_direction_less_the_perfect_crystal_eV": {"r²SCAN": -0.59, "PBEsol": -0.6, "RPBE": -0.56}, "agreement": "The methods agree on the sign. In r²SCAN, PBEsol and RPBE the activation energy is lower along the boundary. They span 0.04 eV, or 7% of the largest.", "with_the_segregation_energy_counted": {"about": "That difference plus the segregation energy is the change in the activation energy of the flux of W, while it's dilute and in equilibrium with the perfect crystal. A strongly bound one soon fills its sites, and then gains less.", "easiest_direction_less_the_perfect_crystal_eV": {"r²SCAN": -0.78, "PBEsol": -0.8, "RPBE": -0.68}, "agreement": "The methods agree on the sign. In r²SCAN, PBEsol and RPBE that flux has a lower activation energy along the boundary. They span 0.12 eV, or 15% of the largest."}, "log10_rates": {"about": "The common logarithm of (kT/h) exp(−E/kT), per second, with that activation energy as E. The prefactor is assumed, and entropies and correlation are left out, so it may be off by a few powers of ten.", "at_100_C": {"easiest direction": {"r²SCAN": -9.8, "PBEsol": -10.9, "RPBE": -8.0, "spread": 2.9}, "perfect crystal": {"r²SCAN": -17.8, "PBEsol": -19.0, "RPBE": -15.6, "spread": 3.4}}, "at_400_C": {"easiest direction": {"r²SCAN": 0.6, "PBEsol": -0.0, "RPBE": 1.5, "spread": 1.5}, "perfect crystal": {"r²SCAN": -3.8, "PBEsol": -4.5, "RPBE": -2.7, "spread": 1.8}}}}, "structures": {"of": "W in place of Cu, with one Cu vacancy, at the boundary, relaxed in r²SCAN", "cell_A": [[5.0567, -8.3857, 0.0], [5.0567, 8.3857, 0.0], [0.0, 0.0, 24.0057]], "boundary_at_z_A": 12.0, "symbols": "Cu Cu Cu Cu Cu Cu Cu Cu Cu Cu Cu Cu Cu Cu Cu Cu Cu Cu Cu Cu Cu Cu Cu Cu Cu Cu Cu Cu Cu Cu Cu Cu Cu Cu Cu Cu Cu Cu Cu Cu Cu Cu Cu Cu Cu Cu Cu Cu Cu Cu Cu Cu Cu Cu Cu Cu Cu Cu Cu Cu Cu Cu Cu Cu Cu Cu Cu Cu Cu Cu Cu Cu Cu Cu Cu Cu Cu Cu Cu Cu Cu Cu Cu Cu Cu Cu Cu Cu Cu Cu Cu Cu Cu Cu Cu Cu Cu Cu Cu Cu Cu Cu Cu Cu Cu Cu Cu Cu Cu Cu Cu Cu Cu Cu Cu Cu Cu Cu Cu Cu Cu Cu Cu Cu Cu Cu Cu Cu Cu Cu Cu Cu Cu Cu Cu Cu Cu Cu Cu Cu Cu Cu Cu Cu Cu Cu Cu Cu Cu Cu Cu Cu Cu Cu Cu Cu Cu Cu Cu Cu Cu Cu Cu Cu Cu Cu Cu Cu Cu Cu Cu Cu Cu Cu W", "lowest_form_A": [[3.16, 2.12, 0.0], [1.9, 0.2, 1.2], [1.9, 0.2, 22.81], [5.69, 2.12, 0.0], [4.42, 0.2, 1.2], [4.42, 0.2, 22.81], [6.95, 6.31, 0.0], [5.69, 4.39, 1.2], [5.69, 4.39, 22.81], [6.95, -2.08, 0.0], [5.69, -4.0, 1.2], [5.69, -4.0, 22.81], [8.22, 2.12, 0.0], [6.95, 0.2, 1.2], [6.95, 0.2, 22.81], [9.48, 6.31, 0.0], [8.22, 4.39, 1.2], [8.22, 4.39, 22.81], [9.48, -2.08, 0.0], [8.22, -4.0, 1.2], [8.22, -4.0, 22.81], [10.75, 2.12, 0.0], [9.48, 0.2, 1.2], [9.48, 0.2, 22.81], [1.9, 2.47, 2.2], [0.64, 0.57, 3.32], [3.16, 2.85, 4.38], [1.91, 0.95, 5.47], [1.91, 3.23, 6.54], [0.65, 1.33, 7.62], [3.2, 3.63, 8.7], [1.94, 1.71, 9.76], [1.96, 4.0, 10.8], [1.95, 3.99, 13.19], [1.94, 1.7, 14.24], [3.21, 3.62, 15.3], [0.65, 1.34, 16.39], [1.92, 3.24, 17.46], [1.91, 0.95, 18.53], [3.17, 2.85, 19.63], [0.64, 0.57, 20.68], [1.9, 2.47, 21.8], [4.42, 2.47, 2.2], [3.16, 0.57, 3.33], [5.69, 2.85, 4.38], [4.44, 0.95, 5.47], [4.43, 3.24, 6.54], [3.19, 1.34, 7.62], [5.68, 3.61, 8.69], [4.45, 1.76, 9.82], [3.23, 2.09, 11.99], [4.48, 4.01, 13.03], [4.46, 1.73, 14.18], [5.7, 3.61, 15.3], [3.19, 1.34, 16.38], [4.45, 3.24, 17.46], [4.45, 0.95, 18.54], [5.7, 2.86, 19.63], [3.17, 0.57, 20.68], [4.43, 2.47, 21.8], [5.69, 6.66, 2.2], [4.42, 4.76, 3.32], [6.96, 7.04, 4.37], [5.7, 5.14, 5.47], [5.7, 7.42, 6.52], [4.43, 5.52, 7.63], [6.96, 7.8, 8.66], [5.68, 5.86, 9.79], [5.71, 8.13, 10.78], [4.45, 6.28, 11.98], [5.72, 8.14, 13.21], [5.7, 5.88, 14.2], [6.97, 7.8, 15.34], [4.45, 5.53, 16.38], [5.71, 7.42, 17.48], [5.7, 5.14, 18.54], [6.96, 7.04, 19.64], [4.43, 4.76, 20.68], [5.69, 6.66, 21.8], [5.69, -1.72, 2.2], [4.43, -3.62, 3.33], [6.95, -1.34, 4.37], [5.7, -3.25, 5.48], [5.7, -0.96, 6.54], [4.43, -2.86, 7.64], [6.97, -0.58, 8.68], [5.71, -2.48, 9.81], [5.7, -0.2, 10.81], [4.44, -2.11, 12.0], [5.72, -0.21, 13.2], [5.72, -2.48, 14.2], [6.98, -0.58, 15.32], [4.45, -2.86, 16.37], [5.71, -0.96, 17.47], [5.71, -3.25, 18.53], [6.96, -1.34, 19.63], [4.43, -3.62, 20.68], [5.69, -1.72, 21.8], [6.96, 2.47, 2.21], [5.69, 0.57, 3.32], [8.22, 2.85, 4.38], [6.95, 0.95, 5.47], [6.96, 3.23, 6.53], [5.7, 1.33, 7.64], [8.21, 3.62, 8.69], [6.96, 1.72, 9.8], [6.88, 3.99, 10.81], [5.73, 2.04, 12.0], [6.98, 3.99, 13.2], [6.98, 1.71, 14.21], [8.24, 3.62, 15.34], [5.71, 1.33, 16.37], [6.97, 3.24, 17.47], [6.96, 0.95, 18.54], [8.23, 2.85, 19.63], [5.7, 0.57, 20.68], [6.96, 2.47, 21.8], [8.22, 6.66, 2.2], [6.96, 4.76, 3.32], [9.49, 7.04, 4.38], [8.22, 5.14, 5.48], [8.23, 7.42, 6.53], [6.96, 5.52, 7.63], [9.49, 7.81, 8.68], [8.21, 5.91, 9.8], [8.23, 8.2, 10.81], [6.97, 6.24, 12.0], [8.24, 8.19, 13.2], [8.24, 5.92, 14.21], [9.51, 7.82, 15.32], [6.97, 5.52, 16.37], [8.24, 7.43, 17.48], [8.23, 5.14, 18.53], [9.49, 7.04, 19.63], [6.96, 4.76, 20.68], [8.22, 6.66, 21.8], [8.22, -1.72, 2.2], [6.95, -3.62, 3.33], [9.48, -1.34, 4.37], [8.22, -3.24, 5.47], [8.22, -0.96, 6.52], [6.97, -2.86, 7.64], [9.5, -0.59, 8.66], [8.25, -2.48, 9.8], [8.23, -0.2, 10.8], [6.99, -2.12, 12.0], [8.25, -0.19, 13.19], [8.26, -2.48, 14.19], [9.51, -0.58, 15.34], [6.98, -2.86, 16.36], [8.23, -0.96, 17.48], [8.23, -3.24, 18.53], [9.49, -1.34, 19.64], [6.96, -3.62, 20.68], [8.22, -1.72, 21.8], [9.48, 2.47, 2.2], [8.22, 0.57, 3.33], [10.75, 2.85, 4.38], [9.49, 0.95, 5.47], [9.49, 3.24, 6.54], [8.22, 1.33, 7.62], [10.76, 3.62, 8.69], [9.49, 1.7, 9.77], [9.47, 4.0, 10.8], [8.22, 2.11, 11.99], [9.51, 4.0, 13.2], [9.5, 1.7, 14.23], [10.78, 3.62, 15.33], [8.23, 1.33, 16.39], [9.5, 3.24, 17.47], [9.5, 0.95, 18.54], [10.76, 2.85, 19.63], [8.22, 0.57, 20.68], [9.48, 2.47, 21.8], [0.67, 2.02, 11.99]], "top_of_the_easiest_route_A": [[3.16, 2.12, 0.0], [1.9, 0.2, 1.2], [1.9, 0.2, 22.81], [5.69, 2.12, 0.0], [4.42, 0.2, 1.2], [4.42, 0.2, 22.81], [6.95, 6.31, 0.0], [5.69, 4.39, 1.2], [5.69, 4.39, 22.81], [6.95, -2.08, 0.0], [5.69, -4.0, 1.2], [5.69, -4.0, 22.81], [8.22, 2.12, 0.0], [6.95, 0.2, 1.2], [6.95, 0.2, 22.81], [9.48, 6.31, 0.0], [8.22, 4.39, 1.2], [8.22, 4.39, 22.81], [9.48, -2.08, 0.0], [8.22, -4.0, 1.2], [8.22, -4.0, 22.81], [10.75, 2.12, 0.0], [9.48, 0.2, 1.2], [9.48, 0.2, 22.81], [1.9, 2.48, 2.2], [0.64, 0.58, 3.33], [3.17, 2.86, 4.36], [1.91, 0.97, 5.47], [1.9, 3.26, 6.48], [0.67, 1.38, 7.64], [3.18, 3.68, 8.54], [1.95, 1.83, 9.86], [0.67, 2.08, 11.99], [1.88, 3.93, 13.14], [1.9, 1.66, 14.24], [3.18, 3.58, 15.3], [0.64, 1.3, 16.38], [1.91, 3.21, 17.46], [1.91, 0.92, 18.53], [3.17, 2.83, 19.62], [0.64, 0.56, 20.68], [1.9, 2.47, 21.8], [4.43, 2.48, 2.2], [3.16, 0.58, 3.32], [5.71, 2.87, 4.36], [4.43, 0.97, 5.47], [4.45, 3.26, 6.48], [3.18, 1.36, 7.64], [5.66, 3.65, 8.72], [4.41, 1.82, 9.86], [3.18, 1.82, 12.14], [4.49, 3.93, 13.14], [4.46, 1.66, 14.24], [5.71, 3.58, 15.33], [3.18, 1.3, 16.38], [4.44, 3.21, 17.46], [4.44, 0.93, 18.53], [5.69, 2.83, 19.63], [3.16, 0.56, 20.68], [4.42, 2.47, 21.8], [5.69, 6.67, 2.2], [4.43, 4.77, 3.32], [6.96, 7.06, 4.37], [5.71, 5.17, 5.46], [5.72, 7.46, 6.52], [4.46, 5.57, 7.58], [6.97, 7.83, 8.68], [5.67, 5.9, 9.8], [5.71, 8.19, 10.8], [4.44, 6.18, 11.95], [5.71, 8.14, 13.18], [5.71, 5.86, 14.19], [6.96, 7.76, 15.34], [4.44, 5.5, 16.36], [5.7, 7.4, 17.48], [5.7, 5.12, 18.53], [6.96, 7.02, 19.63], [4.43, 4.75, 20.68], [5.69, 6.66, 21.8], [5.69, -1.72, 2.2], [4.43, -3.61, 3.32], [6.96, -1.32, 4.37], [5.69, -3.22, 5.46], [5.69, -0.92, 6.52], [4.44, -2.84, 7.64], [6.95, -0.5, 8.64], [5.74, -2.48, 9.8], [5.7, -0.19, 10.8], [4.45, -2.14, 12.0], [5.72, -0.24, 13.18], [5.72, -2.52, 14.19], [6.98, -0.62, 15.31], [4.45, -2.9, 16.38], [5.71, -0.99, 17.48], [5.7, -3.27, 18.53], [6.96, -1.36, 19.63], [4.43, -3.64, 20.68], [5.69, -1.73, 21.8], [6.96, 2.48, 2.2], [5.69, 0.58, 3.33], [8.22, 2.87, 4.38], [6.96, 0.98, 5.48], [6.96, 3.26, 6.55], [5.68, 1.38, 7.64], [8.23, 3.64, 8.71], [6.95, 1.74, 9.8], [6.92, 4.0, 10.82], [5.7, 2.07, 11.99], [6.99, 3.95, 13.2], [6.98, 1.67, 14.19], [8.24, 3.56, 15.34], [5.72, 1.3, 16.38], [6.97, 3.21, 17.48], [6.97, 0.93, 18.53], [8.22, 2.83, 19.64], [5.69, 0.56, 20.68], [6.95, 2.47, 21.8], [8.22, 6.67, 2.2], [6.96, 4.78, 3.32], [9.48, 7.06, 4.37], [8.23, 5.17, 5.48], [8.23, 7.45, 6.54], [6.97, 5.54, 7.64], [9.5, 7.83, 8.68], [8.23, 5.9, 9.81], [8.23, 8.16, 10.81], [6.97, 6.24, 12.0], [8.24, 8.06, 13.25], [8.24, 5.84, 14.23], [9.51, 7.76, 15.34], [6.97, 5.49, 16.38], [8.23, 7.4, 17.48], [8.23, 5.12, 18.53], [9.49, 7.02, 19.63], [6.96, 4.75, 20.68], [8.22, 6.66, 21.8], [8.22, -1.71, 2.2], [6.95, -3.61, 3.32], [9.49, -1.32, 4.37], [8.23, -3.22, 5.45], [8.23, -0.92, 6.52], [6.95, -2.81, 7.59], [9.52, -0.5, 8.64], [8.24, -2.34, 9.66], [8.23, -0.18, 10.8], [6.98, -2.2, 11.95], [8.24, -0.25, 13.18], [8.24, -2.53, 14.16], [9.49, -0.62, 15.31], [6.97, -2.89, 16.36], [8.23, -0.99, 17.47], [8.23, -3.27, 18.53], [9.49, -1.36, 19.63], [6.96, -3.64, 20.68], [8.22, -1.73, 21.8], [9.48, 2.48, 2.2], [8.22, 0.58, 3.33], [10.74, 2.87, 4.36], [9.5, 0.98, 5.48], [9.5, 3.27, 6.55], [8.23, 1.38, 7.63], [10.81, 3.66, 8.72], [9.51, 1.74, 9.8], [9.55, 4.0, 10.82], [8.24, 2.06, 11.99], [9.49, 3.96, 13.21], [9.5, 1.67, 14.2], [10.76, 3.58, 15.33], [8.24, 1.29, 16.38], [9.49, 3.21, 17.48], [9.49, 0.92, 18.53], [10.76, 2.83, 19.63], [8.22, 0.56, 20.68], [9.49, 2.47, 21.8], [3.19, 3.99, 10.98]]}, "run_times": ["search for forms and paths on the learned potential PET-MAD, 15 runs (107 to 176 atoms): 1 to 2,587 s each on 8 vCPUs (AMD EPYC 9755, Intel Xeon).", "search for forms and paths on the learned potential PET-MAD, 2 runs (175 to 177 atoms): 1,105 to 6,273 s each on 16 vCPUs (Intel Xeon 6975P-C).", "force constants on the learned potential PET-MAD, from which DFT's optimiser starts, 14 runs (175 to 176 atoms): 66 to 195 s each on 8 vCPUs (AMD EPYC 9755).", "r²SCAN relaxations of forms, paths and saddles in the DFT code, 15 runs (175 to 176 atoms): 17 to 100 s each on one H100.", "r²SCAN single point, with a search for lower electronic states, in the DFT code, 20 runs (107 to 176 atoms): 29 to 106 s each on one H100.", "PBEsol stresses of the perfect crystal, for its lattice, in the DFT code (1 atoms): 4 s on 16 vCPUs (AMD EPYC).", "PBEsol single point, with a search for lower electronic states, in the DFT code, 11 runs (107 to 176 atoms): 20 to 36 s each on one H100.", "RPBE stresses of the perfect crystal, for its lattice, in the DFT code (1 atoms): 5 s on 16 vCPUs (AMD EPYC).", "RPBE single point, with a search for lower electronic states, in the DFT code, 11 runs (107 to 176 atoms): 22 to 48 s each on one H100.", "r²SCAN single point, with a search for lower electronic states, in the DFT code, 2 runs (108 to 176 atoms): 371 to 789 s each on 16 vCPUs (AMD EPYC).", "PBEsol single point, with a search for lower electronic states, in the DFT code (176 atoms): 521 s on 16 vCPUs (AMD EPYC).", "RPBE single point, with a search for lower electronic states, in the DFT code (176 atoms): 469 s on 16 vCPUs (AMD EPYC).", "r²SCAN relaxations of forms, paths and saddles in the DFT code, 6 runs (107 to 108 atoms): 463 to 1,531 s each on 8 vCPUs (AMD EPYC 9755).", "PBEsol single point, with a search for lower electronic states, in the DFT code (108 atoms): 311 s on 8 vCPUs (AMD EPYC).", "RPBE single point, with a search for lower electronic states, in the DFT code (108 atoms): 339 s on 8 vCPUs (AMD EPYC)."]}